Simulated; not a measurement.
{"formula": "BeGeN2", "space_group": "Pna2_1", "property": "Seebeck coefficient against doping and temperature", "of": {"carriers": "holes"}, "method": {"name": "Boltzmann equation at a constant relaxation time, on r²SCAN's bands with spin–orbit coupling", "program": "The DFT code and BoltzTraP2 26.3.1"}, "notes": ["BoltzTraP2 interpolated the bands from 143 k-points that symmetry leaves distinct, and misses further points near the edges by about 1 meV.", "Each mass is that of one parabolic band with as many holes and the same conductivity or Seebeck coefficient.", "The values without an axis are for grains of all orientations side by side.", "While one sign of carrier conducts, the coefficient depends on how the relaxation time changes with energy, and not on its length. The second set of values has scattering in proportion to the density of states, which in doped crystals missed measurements by more, nearly always falling short, and sometimes had the wrong sign.", "Doping only moves the Fermi level in the static crystal's bands, which is crude at 10²¹ per cm³. Phonon drag and polarons are left out, and whether the crystal can be so doped or so heated isn't calculated.", "The remaining notes are on the crystal's structure and ground state.", "The gap in r²SCAN is typically 20 to 30% too narrow, by our tests."], "caution": "Some of these results are doubtful; see the notes after them.", "structure": {"cell": {"a": 5.144, "b": 5.906, "c": 4.838}, "sites": [["Be", "4a", 0.0803, 0.1251, 0], ["Ge", "4a", 0.09, 0.6246, -0.0002], ["N", "4a", 0.0739, 0.1171, 0.366], ["N", "4a", 0.0892, 0.6326, 0.3856]], "relaxed_in": "r²SCAN", "starting_structure": "a calculated one from the Materials Project"}, "values": {"net_doping_per_cm3": [1e+18, 1e+19, 1e+20, 1e+21], "seebeck_coefficient_microvolt_per_K": {"300 K": [562, 368, 199, 81], "600 K": [696, 499, 307, 140], "900 K": [760, 562, 366, 182]}, "seebeck_coefficient_with_scattering_by_density_of_states_microvolt_per_K": {"300 K": [465, 271, 110, 54], "600 K": [601, 404, 221, 96], "900 K": [680, 483, 291, 133]}, "seebeck_coefficient_by_axis_microvolt_per_K": {"a": {"300 K": [605, 409, 226, 81], "600 K": [713, 515, 320, 141], "900 K": [768, 570, 372, 185]}, "b": {"300 K": [528, 333, 167, 75], "600 K": [668, 471, 283, 131], "900 K": [740, 542, 347, 171]}, "c": {"300 K": [598, 403, 226, 87], "600 K": [719, 521, 326, 148], "900 K": [775, 577, 380, 191]}}, "conductivity_over_relaxation_time_1e18_per_ohm_m_s": {"300 K": [0.022, 0.22, 2.0, 20], "600 K": [0.02, 0.2, 2.0, 20], "900 K": [0.02, 0.2, 2.0, 20]}, "conductivity_over_relaxation_time_by_axis_1e18_per_ohm_m_s": {"a": {"300 K": [0.015, 0.15, 1.7, 19], "600 K": [0.018, 0.18, 1.8, 19], "900 K": [0.018, 0.18, 1.9, 19]}, "b": {"300 K": [0.035, 0.34, 2.8, 20], "600 K": [0.024, 0.24, 2.3, 20], "900 K": [0.022, 0.21, 2.1, 20]}, "c": {"300 K": [0.015, 0.15, 1.6, 19], "600 K": [0.018, 0.18, 1.8, 20], "900 K": [0.019, 0.19, 1.9, 20]}}, "fermi_level_below_the_valence_band_top_eV": {"300 K": [-0.1, -0.04, 0.03, 0.16], "600 K": [-0.27, -0.15, -0.02, 0.15], "900 K": [-0.46, -0.28, -0.1, 0.12]}, "conductivity_mass_in_electron_masses": {"300 K": [1.3, 1.3, 1.4, 1.4], "600 K": [1.4, 1.4, 1.4, 1.4], "900 K": [1.4, 1.4, 1.4, 1.4]}, "seebeck_mass_in_electron_masses": {"300 K": [1.7, 1.7, 2.0, 2.8], "600 K": [2.4, 2.4, 2.5, 2.8], "900 K": [2.6, 2.6, 2.7, 2.7]}, "highest_power_factor_over_relaxation_time_1e10_W_per_m_K2_s": {"300 K": 13, "600 K": 38, "900 K": 65}, "doping_at_that_power_factor_per_cm3": {"300 K": 8e+20, "600 K": 1e+21, "900 K": 1e+21}, "seebeck_coefficient_at_that_power_factor_microvolt_per_K": {"300 K": 94, "600 K": 140, "900 K": 182}, "with_a_coefficient_of_at_least_100_microvolt_per_K": {"highest_power_factor_over_relaxation_time_1e10_W_per_m_K2_s": {"300 K": 13}, "doping_at_that_power_factor_per_cm3": {"300 K": 7e+20}, "seebeck_coefficient_at_that_power_factor_microvolt_per_K": {"300 K": 101}}, "gap_of_these_bands_eV": 4.14}, "ground_state": {"method": "r²SCAN", "program": "dft", "energy_above_hull_meV_per_atom": 0, "magnetic_order": "none"}, "notes_on_the_results": {"notes": ["The bands have a gap of 4.14 eV, against a gap of 4.14 eV without spin–orbit coupling.", "Within 0.3 eV of their top, the valence bands have maxima at Γ (one valley), at Γ (one valley, 0.06 eV lower) and at Γ (one valley, 0.08 eV lower).", "The highest power factor is sought among the dopings of 10¹⁷ to 10²¹ per cm³ that give the coefficient the carriers' own sign, and leave the Fermi level within 0.5 eV of the gap. At 600 and 900 K it is still rising at one of those limits. At 300 K its coefficient is under 100 μV/K in size, so the carriers' own conduction of heat would leave a poor thermoelectric."], "on_the_method": {"known_error": "In our only tests with gaps over 1 eV in r²SCAN, on three oxides and TiCoSb, whose gaps reach 2.2 eV, it fell short of all 14 measured coefficients, typically by a third."}}, "run_times": {"this_property": ["r²SCAN+SOC single point with band energies, 3 runs (16 atoms, 72 k-points): from 15 s (bands at 31 k-points) to 27 s (bands at 73 k-points) on 16 vCPUs (AMD EPYC), summing to 64 s.", "BoltzTraP2, band interpolation and Boltzmann transport (16 atoms, 20 bands, 143 irreducible k-points): 7 s on 4 vCPUs (AMD EPYC).", "BoltzTraP2, band interpolation and search for valleys (16 atoms, 20 bands, 143 irreducible k-points): 3 s on 4 vCPUs (AMD EPYC).", "Together these used 18 vCPU-minutes."]}}